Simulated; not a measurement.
{"formula": "Ir4SiP", "space_group": "P4/mmm", "property": "Mössbauer parameters", "of": {"nucleus": "193Ir"}, "method": {"name": "r²SCAN", "program": "dft", "known_error": "These runs use's own PAW data, which differ from the ground state's."}, "notes": ["Spin–orbit coupling is left out, which can move the gradients at and beside Ir. In our tests it moved some heavy elements' by next to nothing, and Bi's in Bi₂Se₃ by over half.", "Where the asymmetry is near 1, the signs and Vzz's axis say little."], "values": {"sites": {"Ir": {"isomer_shift_mm_per_s": -0.54, "quadrupole_splitting_mm_per_s": 0.49, "Vzz_1e21_V_per_m2": 2.77, "asymmetry": 0.96, "Vzz_axis": "at right angles to c"}}}, "structure": {"cell": {"a": 3.942, "c": 5.582}, "sites": [["Ir", "4i", 0, 0.5, 0.2533], ["Si", "1a", 0, 0, 0], ["P", "1d", 0.5, 0.5, 0.5]], "relaxed_in": "r²SCAN", "starting_structure": "a calculated one from the Open Quantum Materials Database"}, "ground_state": {"method": "r²SCAN", "program": "dft", "energy_above_hull_meV_per_atom": 0, "magnetic_order": "none"}, "notes_on_the_results": {"notes": ["The parameters are for atoms at rest. Velocities are for the γ ray of 73 keV. The splitting has the sign of eQVzz, for the ground level's tabulated quadrupole moment Q of +751 mb (Stone, IAEA, INDC(NDS)-0833, 2021).", "By Löwdin's projections in the DFT code, Ir's d orbitals hold 8.10 electrons, and dxy + dx²−y² − (dxz + dyz)/2 − dz² is +0.04, with z along the axis of Vzz. These counts move charge from anions to cations, so they compare only between sites with like neighbours, and to about 0.03 electron. A positive imbalance makes Vzz more positive, but uneven p orbitals, which aren't counted, often outweigh it.", "The isomer shift is against Ir metal, from the density at the nucleus by a straight line that is fitted to the measured shifts of 7 sites. So few sites make the known error itself unsure, and five of them are complex ions, which we calculated in salts of our own choice."]}, "run_times": {"this_property": ["r²SCAN single point with electric field gradients (6 atoms, 4,500 k-points): 83 s on 4 vCPUs (Intel Xeon).", "r²SCAN single point with electric field gradients on a coarser k-mesh as a check (6 atoms, 2,048 k-points): 10 s on 4 vCPUs (Intel Xeon).", "r²SCAN single point (6 atoms, 972 k-points): 13 s on 4 vCPUs (AMD EPYC).", "Together these used 7.1 vCPU-minutes."]}}